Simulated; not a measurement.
{"series": "Core levels after a step on β-Si₃N₄(0001) with 6.0 NH₂ and 6.0 NH per nm²: first M(NMe₂)₄ binds at N–H and loses NMe₂ as HNMe₂; and in this step NH₃ replaces the grafted group's NMe₂ with NH₂, releasing HNMe₂", "what_changes": "the central atom M", "about": "These values are gathered from the members' own records, and the series may have further members that aren't given here. A pair of members is compared in the methods that have both. The methods disagree on it if two put it in opposite orders, each by more than any stated margin, and it's otherwise too close to tell if one is within that margin. Signs are counted likewise. A percentage is null where the mean size is within the margin. Agreement between methods doesn't show that they're right.", "quantities": [{"quantity": "N 1s binding energy from the clean face's vacuum level, in eV", "methods_and_checks": ["Plane-wave PAW DFT in VASP 6.6.1, as the difference of total energies with and without a core hole, corrected on a surface for the hole's periodic images. Each functional takes the same structure, which r²SCAN+rVV10 in our DFT code relaxed, mostly from a learned potential's proposal. Each element's binding energies are tied to one measured line, so the functionals' agreement on their size shows little, and it's their changes between members that test them. The runs have a frozen core, and on our test molecules r²SCAN's 2p shifts of Al, Si, P and S were on average 6 to 7% larger than all-electron PySCF's, by up to 0.6 eV, and some metals' were off by as large a share or more. A small shift whose initial- and final-state parts nearly cancel can be off by a larger one. A member with unlike atoms of an element gives the sort that its note names. Unless the quantity names an element, that atom can be of another element from one member to the next, as the one that binds comes first. Outside metals each face has its own zero, its vacuum level, so a change of binding energy between faces includes that of their potentials, and spectra wouldn't show it as it stands. Members can differ in their site and coverage, and their own records have the known errors."], "members": [{"member": "Hf", "note": "1s of N in C4H14HfN3, bonded to 2 H and Hf; its sort is unchecked against measurements", "r²SCAN": 401.17, "HSE06": 401.18, "PBEsol": 401.24}, {"member": "Ti", "note": "1s of N in C4H14N3Ti, bonded to 2 H and Ti; its sort is unchecked against measurements", "r²SCAN": 401.62, "HSE06": 401.65, "PBEsol": 401.65}, {"member": "Zr", "note": "1s of N in C4H14N3Zr, bonded to 2 H and Zr; its sort is unchecked against measurements", "r²SCAN": 401.05, "HSE06": 401.06, "PBEsol": 401.13}], "agreement": {"margin": 0.1, "all methods": {"on_each_member's_sign": {"agree": 3, "disagree": 0}, "on_each_pair's_order": {"agree": 3, "disagree": 0}}, "HSE06 against r²SCAN": {"on_each_member's_sign": {"agree": 3, "disagree": 0}, "on_each_pair's_order": {"agree": 3, "disagree": 0}, "mean_difference": 0.0167, "mean_absolute_difference_as_percent_of_the_mean_size": 0.0, "mean_absolute_difference_in_changes_between_members_as_percent_of_their_mean_size": 3.5}, "PBEsol against r²SCAN": {"on_each_member's_sign": {"agree": 3, "disagree": 0}, "on_each_pair's_order": {"agree": 3, "disagree": 0}, "mean_difference": 0.06, "mean_absolute_difference_as_percent_of_the_mean_size": 0.0, "mean_absolute_difference_in_changes_between_members_as_percent_of_their_mean_size": 8.8}}}, {"quantity": "C 1s binding energy from the clean face's vacuum level, in eV", "methods_and_checks": ["Plane-wave PAW DFT in VASP 6.6.1, as the difference of total energies with and without a core hole, corrected on a surface for the hole's periodic images. Each functional takes the same structure, which r²SCAN+rVV10 in our DFT code relaxed, mostly from a learned potential's proposal. Each element's binding energies are tied to one measured line, so the functionals' agreement on their size shows little, and it's their changes between members that test them. The runs have a frozen core, and on our test molecules r²SCAN's 2p shifts of Al, Si, P and S were on average 6 to 7% larger than all-electron PySCF's, by up to 0.6 eV, and some metals' were off by as large a share or more. A small shift whose initial- and final-state parts nearly cancel can be off by a larger one. A member with unlike atoms of an element gives the sort that its note names. Unless the quantity names an element, that atom can be of another element from one member to the next, as the one that binds comes first. Outside metals each face has its own zero, its vacuum level, so a change of binding energy between faces includes that of their potentials, and spectra wouldn't show it as it stands. Members can differ in their site and coverage, and their own records have the known errors."], "members": [{"member": "Hf", "note": "1s of C in C4H14HfN3, bonded to 3 H and N; its sort is unchecked against measurements", "r²SCAN": 289.19, "HSE06": 289.19, "PBEsol": 289.2}, {"member": "Ti", "note": "1s of C in C4H14N3Ti, bonded to 3 H and N; its sort is unchecked against measurements", "r²SCAN": 289.82, "HSE06": 289.84, "PBEsol": 289.77}, {"member": "Zr", "note": "1s of C in C4H14N3Zr, bonded to 3 H and N; its sort is unchecked against measurements", "r²SCAN": 289.21, "HSE06": 289.2, "PBEsol": 289.2}], "agreement": {"margin": 0.1, "all methods": {"on_each_member's_sign": {"agree": 3, "disagree": 0}, "on_each_pair's_order": {"agree": 2, "disagree": 0, "too_close_to_tell": 1}}, "HSE06 against r²SCAN": {"on_each_member's_sign": {"agree": 3, "disagree": 0}, "on_each_pair's_order": {"agree": 2, "disagree": 0, "too_close_to_tell": 1}, "mean_difference": 0.00333, "mean_absolute_difference_as_percent_of_the_mean_size": 0.0, "mean_absolute_difference_in_changes_between_members_as_percent_of_their_mean_size": 4.8}, "PBEsol against r²SCAN": {"on_each_member's_sign": {"agree": 3, "disagree": 0}, "on_each_pair's_order": {"agree": 2, "disagree": 0, "too_close_to_tell": 1}, "mean_difference": -0.0167, "mean_absolute_difference_as_percent_of_the_mean_size": 0.0, "mean_absolute_difference_in_changes_between_members_as_percent_of_their_mean_size": 9.5}}}, {"quantity": "shift from the substrate's own line, of a surface atom that the species has changed, in eV", "methods_and_checks": ["Plane-wave PAW DFT in VASP 6.6.1, as the difference of total energies with and without a core hole, corrected on a surface for the hole's periodic images. Each functional takes the same structure, which r²SCAN+rVV10 in our DFT code relaxed, mostly from a learned potential's proposal. Each element's binding energies are tied to one measured line, so the functionals' agreement on their size shows little, and it's their changes between members that test them. The runs have a frozen core, and on our test molecules r²SCAN's 2p shifts of Al, Si, P and S were on average 6 to 7% larger than all-electron PySCF's, by up to 0.6 eV, and some metals' were off by as large a share or more. A small shift whose initial- and final-state parts nearly cancel can be off by a larger one. A member with unlike atoms of an element gives the sort that its note names. Unless the quantity names an element, that atom can be of another element from one member to the next, as the one that binds comes first. Outside metals each face has its own zero, its vacuum level, so a change of binding energy between faces includes that of their potentials, and spectra wouldn't show it as it stands. Members can differ in their site and coverage, and their own records have the known errors."], "members": [{"member": "Hf", "note": "1s of surface N bonded to H and Si, and to Hf of the species; its sort is unchecked against measurements", "r²SCAN": -0.17, "HSE06": -0.15, "PBEsol": -0.16}, {"member": "Ti", "note": "1s of surface N bonded to H and Si, and to Ti of the species; its sort is unchecked against measurements", "r²SCAN": 0.03, "HSE06": 0.05, "PBEsol": 0.0}, {"member": "Zr", "note": "1s of surface N bonded to H and Si, and to Zr of the species; its sort is unchecked against measurements", "r²SCAN": -0.27, "HSE06": -0.26, "PBEsol": -0.26}], "agreement": {"margin": 0.1, "all methods": {"on_each_member's_sign": {"agree": 2, "disagree": 0, "too_close_to_tell": 1}, "on_each_pair's_order": {"agree": 2, "disagree": 0, "too_close_to_tell": 1}}, "HSE06 against r²SCAN": {"on_each_member's_sign": {"agree": 2, "disagree": 0, "too_close_to_tell": 1}, "on_each_pair's_order": {"agree": 2, "disagree": 0, "too_close_to_tell": 1}, "mean_difference": 0.0167, "mean_absolute_difference_as_percent_of_the_mean_size": 10.6, "mean_absolute_difference_in_changes_between_members_as_percent_of_their_mean_size": 3.3}, "PBEsol against r²SCAN": {"on_each_member's_sign": {"agree": 2, "disagree": 0, "too_close_to_tell": 1}, "on_each_pair's_order": {"agree": 2, "disagree": 0, "too_close_to_tell": 1}, "mean_difference": -0.00333, "mean_absolute_difference_as_percent_of_the_mean_size": 10.6, "mean_absolute_difference_in_changes_between_members_as_percent_of_their_mean_size": 13.3}}}]}